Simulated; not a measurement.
{"formula": "C28H24N2O2S", "space_group": "C2", "property": "band gap under pressure", "method": {"name": "r²SCAN+rVV10, from cells of slightly less and more volume with the shape and atoms relaxed, at 0 K", "program": "dft", "known_error": "In our tests of r²SCAN on nine mostly stiff crystals without moments, the gap's dE/d ln V was on average 1.0 eV from the measured one and its dE/dP 7 meV per GPa, though a soft crystal's error per GPa can be many times that."}, "notes": ["Its molecules, chains or layers are only weakly bound to one another, so the modulus, and any slope per GPa, is rough.", "The remaining notes are on the crystal's structure and ground state.", "In a crystal of molecules, the gap in r²SCAN+rVV10 was typically 35 to 45% narrower than by G₀W₀ in our tests."], "caution": "Some of these results are doubtful; see the notes after them.", "structure": {"cell": {"a": 17.782, "b": 5.278, "c": 13.666, "beta": 122.9}, "sites": [["C", "4c", 0.0387, 0, 0.1729], ["C", "4c", 0.036, 0.1417, 0.9327], ["C", "4c", 0.068, 0.7253, 0.3351], ["C", "4c", 0.0719, 0.7489, 0.4394], ["C", "4c", 0.0776, 0.927, 0.7858], ["C", "4c", 0.1011, 0.1335, 0.7444], ["C", "4c", 0.1135, 0.5296, 0.3205], ["C", "4c", 0.1206, 0.575, 0.5285], ["C", "4c", 0.1413, 0.7464, 0.8561], ["C", "4c", 0.1623, 0.357, 0.4103], ["C", "4c", 0.1659, 0.3782, 0.5142], ["C", "4c", 0.1893, 0.1577, 0.775], ["C", "4c", 0.2288, 0.7694, 0.8846], ["C", "4c", 0.2529, 0.9754, 0.844], ["H", "4c", 0.037, 0.9031, 0.4504], ["H", "4c", 0.0508, 0.2743, 0.6903], ["H", "4c", 0.076, 0.2508, 0.9095], ["H", "4c", 0.0812, 0.004, 0.9986], ["H", "4c", 0.1102, 0.5113, 0.2394], ["H", "4c", 0.1221, 0.589, 0.8888], ["H", "4c", 0.1233, 0.5971, 0.6093], ["H", "4c", 0.1966, 0.203, 0.3978], ["H", "4c", 0.1789, 0.4941, 0.1341], ["H", "4c", 0.2043, 0.2418, 0.5831], ["H", "4c", 0.2096, 0.3198, 0.7461], ["H", "4c", 0.2228, 0.1252, 0.0618], ["O", "4c", 0.1138, 0.9753, 0.1921], ["N", "4c", 0.0123, 0.8958, 0.2418], ["S", "2a", 0, 0.3595, 0]], "relaxed_in": "r²SCAN+rVV10", "starting_structure": "a measured one from the Crystallography Open Database"}, "values": {"gap_slope_with_pressure_meV_per_GPa": -135, "gap_slope_with_log_volume_eV": 1.57, "least_direct_gap_slope_with_log_volume_eV": 0.95, "hydrostatic_bulk_modulus_GPa": 11.7}, "ground_state": {"method": "r²SCAN+rVV10", "program": "dft", "energy_above_hull_meV_per_atom": 192, "band_gap_eV": 3.75, "magnetic_order": "none"}, "notes_on_the_results": {"notes": ["With 2% less and more volume (steps of 0.02 in ln V), and the shape and atoms relaxed, the pressure changes by +0.26 and −0.21 GPa, which is a bulk modulus of 11.7 GPa. Each 1% of volume changes a by 0.21%, b by 0.49% and c by 0.21%, and the angles too.", "The r²SCAN+rVV10 gap changes by −34 meV when squeezed and by +29 meV when stretched, so dE/d ln V is 1.57 eV and dE/dP is −134.8 meV per GPa.", "The least direct gap changes by −20 meV when squeezed and by +18 meV when stretched, so its dE/d ln V is 0.95 eV and its dE/dP is −81.3 meV per GPa.", "A slope of under 1 eV in the volume is within the method's error, so even its sign is unsure.", "The remaining notes are on the crystal's structure and ground state.", "Its volume ends 8% smaller than in the measured structure from which it began. The calculation leaves out thermal and zero-point expansion."]}, "run_times": {"this_property": ["r²SCAN+rVV10 relaxation in a fixed cell, 9 runs (57 atoms, 108 k-points): from 69 s (1 step) to 3.8 min (10 steps) on 16 vCPUs (Intel Xeon), summing to 21 min.", "r²SCAN+rVV10 single point with band energies, 3 runs (57 atoms, bands at 28 k-points): from 21 s (24 k-points) to 25 s (20 k-points) on 16 vCPUs (Intel Xeon), summing to 68 s.", "Together these used 6.0 vCPU-hours."]}}